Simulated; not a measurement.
{"formula": "FePtO4", "space_group": "Cmmm", "property": "Bader charges", "method": {"name": "r²SCAN+U (U = 2.5 eV on Fe), with Bader's analysis of the density", "program": "our DFT code", "known_error": "In our tests on over 100 crystals, our DFT code's and VASP's mean charges of an element differed by 0.01 e in the median, and by about 0.3 e at most, in perchlorates, where our DFT code's match a calculation with all the electrons."}, "notes": ["Sites are numbered by element in the order of the structure's list, and are given only where an element's atoms differ by 0.05 e or more.", "A Bader charge is not an oxidation state: in a salt it's usually smaller, and in an alloy it also counts how the atoms share the space.", "Our own script averages the atoms' charges, and gives any maximum of the density on a bond between two like atoms of a non-metal or metalloid to those atoms.", "Electrons between the atoms, as in an electride, count as an atom's unless the density has a maximum there.", "The values leave out spin–orbit coupling.", "The remaining notes are on the crystal's structure and ground state.", "r²SCAN+U can choose the wrong magnetic order, or give one to a crystal that really has none."], "caution": "The crystal's structure or ground state is in some doubt; see the notes after the results.", "structure": {"cell": {"a": 6.368, "b": 6.589, "c": 3.065}, "sites": [["Fe", "2a", 0, 0, 0], ["Pt", "2c", 0.5, 0, 0.5], ["O", "4h", 0.1928, 0, 0.5], ["O", "4i", 0, 0.3096, 0]], "relaxed_in": "r²SCAN+U (U = 2.5 eV on Fe)", "starting_structure": "a calculated one, made by putting other elements into a structure from the Materials Project or the Crystallography Open Database and relaxing it with the learned potential PET-OMat"}, "values": {"mean_charges_e": {"Fe": 1.98, "Pt": 1.86, "O": -0.96}, "charges_of_unlike_sites_e": {"O1": -1.02, "O2": -0.9}, "mean_basin_volumes_Å3": {"Fe": 7.5, "Pt": 11.8, "O": 11.3}}, "ground_state": {"method": "r²SCAN+U", "program": "our DFT code", "energy_above_hull_meV_per_atom": 21, "magnetic_order": "antiferromagnetic"}, "notes_on_the_results": {"notes": ["The remaining notes are on the crystal's structure and ground state.", "The crystal comes out as a metal with its U, which suits insulators: a U favours moments, and an order of charges or orbitals that would open a gap can be missed."]}, "run_times": {"this_property": ["Our DFT code, r²SCAN+U single point with Bader charges (12 atoms, 720 k-points, spin-polarised): 27 s on 16 vCPUs (AMD EPYC)."]}}